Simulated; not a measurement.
{"formula": "TlRhNpS3", "space_group": "P2_1/m", "property": "band gap", "method": {"name": "HSE06, without phonons or spin–orbit coupling", "program": "dft", "known_error": "In our tests HSE06 left no gap in two magnets that are measured to have one of about 1 eV or more."}, "notes": ["The calculation keeps the crystal's symmetry, so it could miss a gap that needs orbitals or charges to order, or atoms to pair.", "Spin–orbit coupling, which is left out, can open a gap in a partly filled 4d or 5d shell.", "The remaining notes are on the crystal's structure and ground state.", "A partly filled 5f shell has several states in r²SCAN, and a calculation can end in one that is up to 0.1 eV per atom above the lowest, with another gap and another ranking of the magnetic orders.", "The ground state's moments on neptunium are the spins alone, without the orbital moments that spin–orbit coupling brings. The real moments on neptunium, and their order, may be quite different, or they may vanish.", "r²SCAN puts the filled 5f levels of neptunium too high and the empty ones too low, which can close a gap.", "r²SCAN+rVV10 can give a metal moments that are too large, or that the real one lacks, and can choose the wrong order."], "structure": {"cell": {"a": 8.657, "b": 3.993, "c": 8.914, "beta": 105.12}, "sites": [["Tl", "2e", 0.1883, 0.25, 0.231], ["Rh", "2e", 0.0844, 0.25, 0.5887], ["Np", "2e", 0.6751, 0.25, 0.1585], ["S", "2e", 0.1242, 0.25, 0.8655], ["S", "2e", 0.5476, 0.25, 0.8426], ["S", "2e", 0.8055, 0.25, 0.4659]], "relaxed_in": "r²SCAN+rVV10", "starting_structure": "a calculated one from the Alexandria database"}, "values": {"band_gap_eV": 0.0}, "ground_state": {"method": "r²SCAN+rVV10", "program": "dft", "energy_above_hull_meV_per_atom": 133, "band_gap_eV": 0.0, "band_gap_with_spin_orbit_eV": 0.0, "magnetic_order": "antiferromagnetic"}, "run_times": {"this_property": ["HSE06 single point with band energies, 2 runs (24 atoms, 30 k-points, bands at 11 k-points, spin-polarised): 49 to 99 min each on 32 vCPUs (Intel Xeon).", "PBEsol+U single point, 3 runs (24 atoms, 6 k-points, spin-polarised): 51 s to 17 min each on 4 vCPUs (Intel Xeon), summing to 19 min.", "PBEsol+U search for the lowest filling of the orbitals (24 atoms, 6 k-points, spin-polarised, light settings): 5.7 min on 4 vCPUs (Intel Xeon).", "HSE06 single point with band energies, with its SCF unconverged, 2 runs (24 atoms, 30 k-points, bands at 11 k-points, spin-polarised): 6.6 to 9.2 min each on 32 vCPUs.", "Together these used 89 vCPU-hours."]}}